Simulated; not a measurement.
{"formula": "PdAg6Au5", "space_group": "C2/m", "property": "Mössbauer parameters", "of": {"nucleus": "197Au"}, "method": {"name": "r²SCAN", "program": "dft", "known_error": "Those of linear gold(I) were 11 to 38% too small, and those of square-planar gold(III) up to 1.9 mm/s off, most of all where the measured one is near zero."}, "notes": ["Spin–orbit coupling is left out, which can move the gradients at and beside Au. In our tests it moved some heavy elements' by next to nothing, and Bi's in Bi₂Se₃ by over half."], "caution": "Some of these results are doubtful; see the notes after them.", "values": {"sites": {"Au1": {"isomer_shift_mm_per_s": null, "quadrupole_splitting_mm_per_s": 0.79, "Vzz_1e21_V_per_m2": 7.4, "asymmetry": 0.12, "Vzz_axis": "at 89° to its shortest bond (to Au)"}, "Au2": {"isomer_shift_mm_per_s": null, "quadrupole_splitting_mm_per_s": 0.89, "Vzz_1e21_V_per_m2": 8.32, "asymmetry": 0.2, "Vzz_axis": "at 35° to its shortest bond (to Ag)"}, "Au3": {"isomer_shift_mm_per_s": null, "quadrupole_splitting_mm_per_s": 0.95, "Vzz_1e21_V_per_m2": 8.85, "asymmetry": 0.23, "Vzz_axis": "at 90° to its shortest bond (to Pd)"}}}, "structure": {"cell": {"a": 9.651, "b": 8.729, "c": 4.967, "beta": 100.8}, "sites": [["Pd", "2a", 0, 0, 0], ["Ag", "4i", 0.2489, 0, 0.7523], ["Ag", "8j", 0.2487, 0.1657, 0.2493], ["Au", "2d", 0, 0.5, 0.5], ["Au", "4g", 0, 0.3306, 0], ["Au", "4h", 0, 0.1644, 0.5]], "relaxed_in": "r²SCAN", "starting_structure": "a calculated one from the Alexandria database"}, "ground_state": {"method": "r²SCAN", "program": "dft", "energy_above_hull_meV_per_atom": 17, "magnetic_order": "none"}, "notes_on_the_results": {"notes": ["The parameters are for atoms at rest. Velocities are for the γ ray of 77.3 keV. The splitting has the sign of eQVzz, for the ground level's tabulated quadrupole moment Q of +547 mb (Stone, IAEA, INDC(NDS)-0833, 2021). A site's number counts its element's sites in the structure's order.", "At Au1 the isomer shift comes out as +0.30 mm/s.", "At Au1, a coarser mesh of k-points changes the quadrupole splitting by 0.07 mm/s.", "At Au2 the isomer shift comes out as +0.30 mm/s.", "At Au2, a coarser mesh of k-points changes the quadrupole splitting by 0.05 mm/s.", "At Au3 the isomer shift comes out as +0.46 mm/s.", "At Au3, a coarser mesh of k-points changes the quadrupole splitting by 0.06 mm/s.", "By Löwdin's projections in the DFT code, Au1's d orbitals hold 9.79 electrons, and dxy + dx²−y² − (dxz + dyz)/2 − dz² is −0.01, with z along the axis of Vzz; Au2's d orbitals hold 9.78 electrons, and dxy + dx²−y² − (dxz + dyz)/2 − dz² is −0.01, with z along the axis of Vzz; Au3's d orbitals hold 9.78 electrons, and dxy + dx²−y² − (dxz + dyz)/2 − dz² is −0.01, with z along the axis of Vzz. These counts move charge from anions to cations, so they compare only between sites with like neighbours, and to about 0.03 electron. A positive imbalance makes Vzz more positive, but uneven p orbitals, which aren't counted, often outweigh it.", "The isomer shift is against a source in Pt, from the density at the nucleus by a straight line that is fitted to the measured shifts of 12 sites. It misses those by nearly a fifth of their range, so the shift isn't given as a value.", "The remaining notes are on the crystal's structure and ground state.", "The crystal lies 17 meV per atom above another structure of this formula, one from Alexandria in space group Immm."]}, "run_times": {"this_property": ["r²SCAN single point with electric field gradients (12 atoms, 1,008 k-points): 37 s on 16 vCPUs (Intel Xeon).", "r²SCAN single point with electric field gradients on a coarser k-mesh as a check (12 atoms, 500 k-points): 79 s on 4 vCPUs (Intel Xeon).", "r²SCAN single point (12 atoms, 500 k-points): 30 s on 16 vCPUs (Intel Xeon).", "Together these used 23 vCPU-minutes."]}}